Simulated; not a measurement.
{"formula": "V3SiB4", "space_group": "Pmmm", "property": "relaxed structure and formation energy", "method": {"name": "r²SCAN", "program": "dft", "known_error": "On magnetic metals in our tests, it missed measured formation enthalpies by 0.08 eV per atom and volumes by 2% on average. Its competing phases and elements may have used any of our builds. Put on one zero, their energies agreed within 0.13 meV per atom in nine of ten, but about one magnetic run in fifty ended in another state."}, "notes": ["A learned potential took the relaxation's first steps, and DFT finished it. No distortion of lower symmetry was looked for, except any that an order of spins or orbitals brings, so the crystal may be unstable against one.", "The hull is built from a list of measured and predicted phases of these elements, in the same method. Most of those were relaxed by a learned potential and then loosely by DFT, which in a few left the potential's cell as it was.", "In our tests the cohesive energies of 22 transition metals missed by 0.4 eV per atom on average, and a compound carries its elements' errors in proportion.", "The states at the Fermi level are averaged over about 0.1 eV.", "A label such as V1 counts that element's sites, in the structure's order.", "The formation energy is relative to bcc V, diamond Si and α-rhombohedral B.", "Our list of phases has no other structure of this formula, so none was compared."], "caution": "Some of these results are doubtful; see the notes after them.", "structure": {"cell": {"a": 2.967, "b": 3.051, "c": 7.805}, "sites": [["V", "1a", 0, 0, 0], ["V", "2s", 0.5, 0, 0.3154], ["Si", "1g", 0, 0.5, 0.5], ["B", "2r", 0, 0.5, 0.2267], ["B", "2t", 0.5, 0.5, 0.1114]], "relaxed_in": "r²SCAN", "before_relaxation": {"source": "a calculated one from the Open Quantum Materials Database", "space_group": "Pmmm", "cell": {"a": 2.978, "b": 3.062, "c": 7.823}, "sites": [["V", "1a", 0, 0, 0], ["V", "2s", 0.5, 0, 0.3158], ["Si", "1g", 0, 0.5, 0.5], ["B", "2r", 0, 0.5, 0.2259], ["B", "2t", 0.5, 0.5, 0.1114]]}}, "values": {"formation_energy_eV_per_atom": -0.682, "energy_above_hull_meV_per_atom": 90, "cohesive_energy_eV_per_atom": 6.11, "band_gap_eV": 0.0, "states_at_fermi_level_per_eV_per_atom": 0.42, "unenhanced_sommerfeld_coefficient_mJ_per_K2_per_mol_of_atoms": 0.98, "density_g_per_cm3": 5.27, "volume_Å3_per_atom": 8.83, "magnetic_order": "antiferromagnetic", "kind_of_order_is_decided_in_this_method": false, "net_moment_μB_per_formula_unit": 0.0, "dimensions_of_bonding": 3, "is_polar": false, "nearest_neighbours_Å": {"B–B": 1.74, "Si–B": 2.13, "V–B": 2.21}, "neighbours": {"V1": "12 B (8 at 2.30 and 4 at 2.34 Å) and 8 V (4 at 2.87, 2 at 2.97 and 2 at 3.05 Å)", "V2": "6 B (2 at 2.21 and 4 at 2.24 Å), 4 Si at 2.57 Å and 7 V at 2.87 to 3.05 Å", "Si": "2 B at 2.13 Å (180° apart) and 8 V at 2.57 Å", "B1": "2 B at 1.74 Å (117° apart), 1 Si at 2.13 Å and 6 V (4 at 2.24 and 2 at 2.34 Å)", "B2": "3 B at 1.74 Å and 6 V (2 at 2.21 and 4 at 2.30 Å)"}, "shortest_distances_of_other_pairs_Å": {"Si–Si": 2.97}, "lowest_mixture_of_other_formulas": [{"formula": "V3B4", "space_group": "P-4m2", "share_of_atoms": 0.875, "formation_energy_eV_per_atom": -0.882, "structure_is_from": "our own calculations"}, {"formula": "Si", "share_of_atoms": 0.125}], "energy_above_that_mixture_meV_per_atom": 90}, "notes_on_the_results": {"notes": ["The magnetic order is undecided, since the lowest states are too close to rank with confidence. Only some starts reach its moments, and DFT often gives such a metal moments that the real one lacks, so this one's may not be real."]}, "run_times": {"relaxation_and_ground_state": ["The learned potential PET-OMat, first guess at the structure, which DFT may not use (8 atoms): 9 s on 4 vCPUs (Intel Xeon).", "r²SCAN single point, 18 runs: from 5 s (8 atoms, 128 k-points, spin-polarised) to 14 s (16 atoms, 216 k-points, spin-polarised, light settings) on 4 vCPUs (AMD EPYC), summing to 2.6 min.", "r²SCAN single point, 9 runs (16 atoms, spin-polarised): from 4 s (240 k-points, light settings) to 11 s (252 k-points, light settings) on 16 vCPUs, summing to 56 s.", "r²SCAN relaxation (8 atoms, 528 k-points, 6 steps): 4 s on 16 vCPUs (AMD EPYC).", "r²SCAN single point with band energies (16 atoms, 648 k-points, bands at 274 k-points, spin-polarised): 34 s on 16 vCPUs (Intel Xeon).", "Together these used 36 vCPU-minutes."]}}